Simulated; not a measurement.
{"formula": "ScTi2Co2", "space_group": "P4/mbm", "property": "electric field gradients and quadrupole couplings", "method": {"name": "r²SCAN", "program": "dft", "known_error": "In our tests on 74 crystals, none a known magnet or with a U, 83 quadrupole couplings lay typically 10% from the measured ones, but small ones can be far off, and in four salts with nearly degenerate d orbitals Fe's Mössbauer splittings were mostly 1.6 to 3 times too large."}, "notes": ["The gradients are for atoms at rest. Vzz is the tensor's principal value of largest size. A coupling is the size of eQVzz/h, for the isotope's tabulated quadrupole moment Q (Stone, IAEA, INDC(NDS)-0833, 2021).", "The gradients are those of the magnetic state, whose order, uneven filling of the orbitals or slight distortion can give a site a gradient or an asymmetry that the structure's symmetry forbids. Where it makes a site's atoms differ, the largest is given. An NQR line leaves out the hyperfine field of that order, which would split it.", "The remaining notes are on the crystal's structure and ground state.", "r²SCAN puts the magnetic metals Cr, Fe and Co too low in energy beside many of their compounds, so one that has been made can seem unstable, most of all where that element is among its competing phases.", "r²SCAN can give a metal moments that are too large, or that the real one lacks, and can choose the wrong order."], "caution": "Some of these results are doubtful; see the notes after them.", "values": {"sites": {"Sc": {"Vzz_1e21_V_per_m2": 7.52, "asymmetry": 0.0, "Vzz_axis": "along c (towards a neighbouring Sc)", "isotope": "45Sc", "quadrupole_coupling_size_MHz": 40.0, "highest_NQR_line_MHz": 8.57}, "Ti": {"Vzz_1e21_V_per_m2": 2.94, "asymmetry": 0.63, "isotope": "49Ti", "quadrupole_coupling_size_MHz": 17.5, "highest_NQR_line_MHz": 3.6}, "Co": {"Vzz_1e21_V_per_m2": 3.37, "asymmetry": 0.28, "isotope": "59Co", "quadrupole_coupling_size_MHz": 34.3, "highest_NQR_line_MHz": 7.29}}}, "structure": {"cell": {"a": 7.126, "c": 2.975}, "sites": [["Sc", "2a", 0, 0, 0], ["Ti", "4h", 0.1538, 0.6538, 0.5], ["Co", "4g", 0.3639, 0.8639, 0]], "relaxed_in": "r²SCAN", "starting_structure": "a calculated one from the Alexandria database"}, "ground_state": {"method": "r²SCAN", "program": "dft", "energy_above_hull_meV_per_atom": 192, "magnetic_order": "antiferromagnetic"}, "notes_on_the_results": {"notes": ["At Ti and Co, a coarser mesh of k-points may change the gradient by up to a quarter, or by 0.04 × 10²¹ V/m² where it is small."]}, "run_times": {"this_property": ["r²SCAN single point with electric field gradients, 2 runs (10 atoms, spin-polarised): 89 s (1,274 k-points) and 3.3 min (2,432 k-points) on 16 vCPUs (Intel Xeon)."]}}